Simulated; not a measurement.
{"material": "amorphous Hf₀.₉Si₀.₁O₂ on Ge", "family": "amorphous insulators on silicon, germanium and other cubic channels", "design": {"channel": "Ge", "host": "Hf", "guest": "Si", "share": 0.1, "nitrogen": 0}, "what": "one periodic stack of amorphous Hf₀.₉Si₀.₁O₂ and Ge(001), with two interfaces", "formula": "Hf37Ge88O98Si4", "method": "A stack is periodic, with two abrupt interfaces on Ge(001), and has no native oxide, interlayer, hydrogen or fixed charge. The insulator has just enough extra anions to take the electrons of the faces' cut bonds. The insulator was melted and quenched between the faces by the learned potential PET-MAD, with every mass set to 25 u, under restraints that keep the channel whole, its back bonds free of anions, the anions apart and the film unpolarised. Then r²SCAN relaxed it for up to about eight steps at one k-point, with the channel's inner planes held, and lined up the two sides by the potentials at their atoms. The insulator's edges are medians over 6 cells of the glass alone, which PET-MAD quenched and r²SCAN relaxed. They are from PBE0 with 1/ε∞ of exact exchange, in one snapshot of PET-MAD's zero-point and 300 K vibrations. The channel's edges are HSE06's at r²SCAN's lattice, with the valence edge raised as spin–orbit coupling raises r²SCAN's. The code is our DFT code, but for the channel's lattice and spin–orbit shift and the glass's ε∞, which are VASP's.", "check_against_measurements": {"summary": "This method failed its check, against internal photoemission from one group on 12 channels and photoemission from seven groups on silicon. Between channels, a change in the insulator's conduction edge over the channel's valence edge was 0.68 eV off (root mean square), where 0.5 was allowed and predicting no change gives 0.70. A change of insulator was 0.69 eV off for electrons, against 0.64, and 0.87 for holes, against 0.92. Without silica, both were about twice as far off as predicting no change. Against internal photoemission, the conduction edges of insulators other than silica lay 0.5 eV too low on silicon, on average, and 0.5 eV too high on germanium. Barriers for holes were 0.7 eV too high on average, and Al₂O₃'s and HfO₂'s on silicon 0.9 to 2.3 eV too high. Nine of the alloy channels weren't compared, SiGe among them. The channel's gap, which the barrier for electrons subtracts, is unchecked, as are the density, the permittivity and the bonds.", "properties": {}}, "caveats": ["The potential feels no long-range field, and it sets where the ions near the interface end up, and so the interface's dipole. Melting eight pairs again in r²SCAN moved their mean barriers by up to 0.7 eV, and the standard errors leave that out.", "A stack has a gap if r²SCAN gives it over 0.3 eV at its one k-point. The others are averaged in, and the mean is unsound if they are the majority.", "By our own rule, a cell is partly crystallised if its cations' strongest Bragg peak is over half a perfect crystal's. Glassy ones have 0.15 to 0.4 of it, and some lie between.", "The hybrid's gaps of these glasses can miss those of real films by about 2 eV either way. Silica's is 9.9 eV against a measured 8.9 (Afanas'ev and Stesmans, 2000)."], "against_photoemission": "This very pair wasn't compared. In the check's HfO₂ on Ge, the insulator's conduction edge over the channel's valence edge is 0.52 eV above one group's measured value, and the barrier for holes is within 0.1 eV of what follows from that group's gap of the insulator. This design may miss by another amount.", "this_stack": {"electron_barrier_ev": 2.683, "hole_barrier_ev": 3.178, "r2scan_gap_at_one_k_point_ev": 0.856}, "mean_of_all_stacks": {"electron_barrier_ev": 2.826, "hole_barrier_ev": 3.035, "percent_with_a_gap": 90.0}, "partly_crystallised": false, "strongest_bragg_peak_of_the_cations": 0.222, "mean_atom_of_the_channel_faces": {"bonds_to_insulator_anions": 2.062, "bonds_to_insulator_cations": 0.0, "bonds_along_the_face": 0.0, "share_with_under_four_bonds": 0.0}, "largest_force_left_ev_angstrom": 0.123, "quench_ps": 13.8, "structure_from_learned_potential": {"lattice_angstrom": [[11.361, 0.0, 0.0], [0.0, 11.361, 0.0], [0.0, 0.0, 32.079]], "sites_fractional": [["Ge", 0.0297, 0.0147, 0.4372], ["Ge", 0.2292, 0.2201, 0.4428], ["Ge", 0.9433, 0.4521, 0.4477], ["Ge", 0.2287, 0.7406, 0.4463], ["Ge", 0.5312, 0.0484, 0.4463], ["Ge", 0.7424, 0.2457, 0.4327], ["Ge", 0.5199, 0.517, 0.4446], ["Ge", 0.7288, 0.724, 0.4411], ["Ge", 0.1115, 0.3687, 0.4039], ["Ge", 0.3791, 0.1268, 0.3983], ["Ge", 0.1344, 0.8713, 0.3951], ["Ge", 0.3635, 0.6166, 0.4031], ["Ge", 0.6178, 0.3801, 0.3952], ["Ge", 0.8762, 0.1173, 0.3961], ["Ge", 0.6191, 0.88, 0.4039], ["Ge", 0.8698, 0.6124, 0.3989], ["Ge", 0.999, 0.2483, 0.3543], ["Ge", 0.2559, 0.0014, 0.3534], ["Ge", 0.9975, 0.7457, 0.3557], ["Ge", 0.2428, 0.4928, 0.3574], ["Ge", 0.4964, 0.252, 0.3532], ["Ge", 0.7463, 0.9921, 0.3552], ["Ge", 0.4924, 0.7496, 0.3584], ["Ge", 0.748, 0.4984, 0.3524], ["Ge", 0.125, 0.125, 0.3099], ["Ge", 0.375, 0.375, 0.3099], ["Ge", 0.125, 0.625, 0.3099], ["Ge", 0.375, 0.875, 0.3099], ["Ge", 0.625, 0.125, 0.3099], ["Ge", 0.875, 0.375, 0.3099], ["Ge", 0.625, 0.625, 0.3099], ["Ge", 0.875, 0.875, 0.3099], ["Ge", 0.0, 0.0, 0.2656], ["Ge", 0.25, 0.25, 0.2656], ["Ge", 0.0, 0.5, 0.2656], ["Ge", 0.25, 0.75, 0.2656], ["Ge", 0.5, 0.0, 0.2656], ["Ge", 0.75, 0.25, 0.2656], ["Ge", 0.5, 0.5, 0.2656], ["Ge", 0.75, 0.75, 0.2656], ["Ge", 0.125, 0.375, 0.2213], ["Ge", 0.375, 0.125, 0.2213], ["Ge", 0.125, 0.875, 0.2213], ["Ge", 0.375, 0.625, 0.2213], ["Ge", 0.625, 0.375, 0.2213], ["Ge", 0.875, 0.125, 0.2213], ["Ge", 0.625, 0.875, 0.2213], ["Ge", 0.875, 0.625, 0.2213], ["Ge", 0.0, 0.25, 0.1771], ["Ge", 0.25, 0.0, 0.1771], ["Ge", 0.0, 0.75, 0.1771], ["Ge", 0.25, 0.5, 0.1771], ["Ge", 0.5, 0.25, 0.1771], ["Ge", 0.75, 0.0, 0.1771], ["Ge", 0.5, 0.75, 0.1771], ["Ge", 0.75, 0.5, 0.1771], ["Ge", 0.125, 0.125, 0.1328], ["Ge", 0.375, 0.375, 0.1328], ["Ge", 0.125, 0.625, 0.1328], ["Ge", 0.375, 0.875, 0.1328], ["Ge", 0.625, 0.125, 0.1328], ["Ge", 0.875, 0.375, 0.1328], ["Ge", 0.625, 0.625, 0.1328], ["Ge", 0.875, 0.875, 0.1328], ["Ge", 0.0026, 0.0002, 0.0841], ["Ge", 0.251, 0.2485, 0.0855], ["Ge", 0.0023, 0.4935, 0.0846], ["Ge", 0.236, 0.7661, 0.0906], ["Ge", 0.5029, 0.9994, 0.0884], ["Ge", 0.7536, 0.2525, 0.0893], ["Ge", 0.4947, 0.5025, 0.0909], ["Ge", 0.7523, 0.755, 0.0865], ["Ge", 0.1302, 0.3687, 0.0363], ["Ge", 0.3823, 0.1218, 0.0427], ["Ge", 0.1173, 0.868, 0.035], ["Ge", 0.3643, 0.6357, 0.0537], ["Ge", 0.6271, 0.3841, 0.0497], ["Ge", 0.8731, 0.132, 0.0424], ["Ge", 0.6322, 0.8853, 0.0416], ["Ge", 0.8713, 0.6244, 0.0413], ["Ge", 0.9908, 0.2461, 0.9905], ["Ge", 0.2935, 0.9702, 0.9959], ["Ge", 0.9852, 0.6921, 0.9809], ["Ge", 0.2468, 0.5317, 0.0013], ["Ge", 0.5235, 0.2498, 0.0055], ["Ge", 0.7271, 0.04, 0.996], ["Ge", 0.489, 0.753, 0.0104], ["Ge", 0.6996, 0.5357, 0.0006], ["Hf", 0.6302, 0.87, 0.5828], ["O", 0.1306, 0.111, 0.465], ["O", 0.2337, 0.6598, 0.8755], ["O", 0.1024, 0.712, 0.478], ["O", 0.7861, 0.1884, 0.8051], ["O", 0.9945, 0.8459, 0.9719], ["O", 0.7587, 0.9507, 0.7223], ["O", 0.6305, 0.1576, 0.9805], ["Hf", 0.7443, 0.5571, 0.8061], ["O", 0.336, 0.2098, 0.6606], ["Hf", 0.1774, 0.5108, 0.912], ["O", 0.1312, 0.0063, 0.8892], ["O", 0.0639, 0.8002, 0.8954], ["O", 0.8444, 0.8416, 0.8933], ["O", 0.6088, 0.4059, 0.7219], ["Hf", 0.9746, 0.9522, 0.9212], ["O", 0.2894, 0.7237, 0.6493], ["O", 0.1061, 0.8457, 0.6251], ["O", 0.0917, 0.2853, 0.6436], ["O", 0.1553, 0.3539, 0.7826], ["O", 0.7571, 0.9643, 0.8048], ["O", 0.7925, 0.5769, 0.8657], ["O", 0.8235, 0.2079, 0.635], ["Hf", 0.9234, 0.8003, 0.6112], ["O", 0.0428, 0.1322, 0.9535], ["Hf", 0.2789, 0.8809, 0.6066], ["O", 0.4507, 0.0306, 0.4924], ["O", 0.0964, 0.1012, 0.7066], ["O", 0.1791, 0.5965, 0.7969], ["O", 0.758, 0.7591, 0.5978], ["Hf", 0.217, 0.8509, 0.8696], ["O", 0.9992, 0.4167, 0.5911], ["Hf", 0.1379, 0.0185, 0.7575], ["O", 0.6928, 0.4795, 0.9471], ["O", 0.1325, 0.8598, 0.7266], ["O", 0.6075, 0.8329, 0.8659], ["O", 0.3348, 0.8029, 0.4785], ["O", 0.644, 0.1515, 0.4614], ["O", 0.4237, 0.7286, 0.8258], ["O", 0.9632, 0.9038, 0.5596], ["Hf", 0.9081, 0.5553, 0.7123], ["O", 0.5722, 0.9613, 0.9338], ["O", 0.1181, 0.2459, 0.8584], ["O", 0.168, 0.3464, 0.9333], ["O", 0.1571, 0.6376, 0.7247], ["O", 0.8014, 0.998, 0.95], ["O", 0.4214, 0.2286, 0.7351], ["O", 0.9725, 0.5007, 0.4982], ["O", 0.5253, 0.3672, 0.885], ["O", 0.9355, 0.7278, 0.7317], ["Hf", 0.443, 0.0345, 0.9024], ["Hf", 0.8191, 0.8352, 0.7638], ["O", 0.9163, 0.3548, 0.9614], ["O", 0.8161, 0.7614, 0.4844], ["O", 0.4519, 0.9045, 0.5896], ["Hf", 0.7036, 0.961, 0.8938], ["O", 0.0149, 0.5223, 0.8889], ["O", 0.9438, 0.716, 0.8147], ["Hf", 0.5074, 0.4966, 0.934], ["O", 0.8376, 0.341, 0.4617], ["O", 0.301, 0.0473, 0.9458], ["Hf", 0.968, 0.7816, 0.5093], ["Hf", 0.0841, 0.7421, 0.7757], ["O", 0.2975, 0.9898, 0.656], ["O", 0.5755, 0.202, 0.7922], ["O", 0.5795, 0.8444, 0.5253], ["Hf", 0.068, 0.5268, 0.5481], ["Hf", 0.3508, 0.385, 0.5245], ["O", 0.7962, 0.3339, 0.8772], ["O", 0.8584, 0.4974, 0.767], ["O", 0.0035, 0.6384, 0.6559], ["O", 0.2374, 0.9604, 0.5513], ["Hf", 0.9018, 0.0654, 0.8196], ["Hf", 0.964, 0.2387, 0.5997], ["O", 0.5264, 0.021, 0.7508], ["Hf", 0.7035, 0.3344, 0.6771], ["O", 0.1858, 0.5549, 0.6042], ["O", 0.044, 0.4469, 0.709], ["Hf", 0.4279, 0.0764, 0.6955], ["O", 0.4737, 0.3544, 0.9693], ["O", 0.3867, 0.849, 0.8947], ["Hf", 0.2085, 0.4755, 0.7429], ["Hf", 0.9272, 0.6941, 0.8766], ["O", 0.259, 0.4425, 0.6793], ["Hf", 0.4007, 0.3706, 0.6374], ["O", 0.0008, 0.949, 0.4868], ["O", 0.4141, 0.5415, 0.6164], ["O", 0.6252, 0.4252, 0.8106], ["O", 0.1834, 0.8557, 0.8099], ["O", 0.3308, 0.533, 0.9528], ["O", 0.4807, 0.4534, 0.4921], ["Hf", 0.3276, 0.5858, 0.8282], ["Si", 0.1326, 0.2364, 0.8087], ["O", 0.0819, 0.093, 0.6035], ["Hf", 0.1765, 0.1805, 0.9125], ["O", 0.3551, 0.2107, 0.8967], ["O", 0.9766, 0.9328, 0.7812], ["O", 0.5648, 0.6252, 0.9829], ["Hf", 0.098, 0.4597, 0.6488], ["O", 0.6096, 0.1144, 0.8752], ["O", 0.8926, 0.6347, 0.9411], ["O", 0.2208, 0.4924, 0.5223], ["O", 0.6257, 0.6218, 0.461], ["O", 0.3979, 0.2841, 0.8205], ["O", 0.1249, 0.6057, 0.9689], ["Hf", 0.4071, 0.1064, 0.7902], ["Hf", 0.6653, 0.2658, 0.8464], ["Si", 0.4864, 0.7623, 0.8706], ["O", 0.5736, 0.0338, 0.6671], ["O", 0.8122, 0.4698, 0.6721], ["O", 0.3132, 0.0166, 0.7417], ["O", 0.9749, 0.1816, 0.5417], ["O", 0.8798, 0.0571, 0.8792], ["O", 0.3146, 0.7277, 0.5715], ["Hf", 0.4114, 0.8887, 0.5237], ["O", 0.0245, 0.1591, 0.7886], ["Hf", 0.855, 0.4537, 0.9153], ["O", 0.396, 0.0178, 0.8433], ["Si", 0.396, 0.3223, 0.8684], ["O", 0.2292, 0.1344, 0.7982], ["Hf", 0.0696, 0.0363, 0.5411], ["Si", 0.3094, 0.6313, 0.6088], ["Hf", 0.7509, 0.044, 0.6585], ["O", 0.3852, 0.8442, 0.9836], ["O", 0.7092, 0.7048, 0.7775], ["O", 0.8788, 0.9225, 0.6503], ["Hf", 0.5026, 0.3592, 0.7661], ["Hf", 0.6856, 0.0849, 0.7596], ["O", 0.9928, 0.6811, 0.5608], ["O", 0.3575, 0.3235, 0.5814], ["O", 0.3138, 0.443, 0.8709], ["O", 0.7086, 0.0112, 0.5983], ["Hf", 0.1315, 0.7541, 0.6782], ["O", 0.4958, 0.6316, 0.8925], ["O", 0.7288, 0.1805, 0.7087], ["O", 0.2939, 0.2587, 0.49], ["O", 0.3735, 0.4885, 0.7717], ["Hf", 0.1779, 0.1298, 0.6555], ["O", 0.5667, 0.3316, 0.6407]]}, "structure_after_r2scan": {"lattice_angstrom": [[11.361, 0.0, 0.0], [0.0, 11.361, 0.0], [0.0, 0.0, 32.079]], "sites_fractional": [["Ge", 0.0287, 0.0159, 0.4364], ["Ge", 0.2265, 0.22, 0.4424], ["Ge", 0.9433, 0.4559, 0.4469], ["Ge", 0.2317, 0.7461, 0.4454], ["Ge", 0.532, 0.0553, 0.4451], ["Ge", 0.7441, 0.249, 0.4323], ["Ge", 0.5189, 0.5186, 0.444], ["Ge", 0.7267, 0.7244, 0.4409], ["Ge", 0.1106, 0.3693, 0.4043], ["Ge", 0.3782, 0.1306, 0.3978], ["Ge", 0.1342, 0.8737, 0.3949], ["Ge", 0.3628, 0.6181, 0.4032], ["Ge", 0.6181, 0.382, 0.3952], ["Ge", 0.8757, 0.119, 0.396], ["Ge", 0.6191, 0.8824, 0.4048], ["Ge", 0.8677, 0.6147, 0.3988], ["Ge", 0.9996, 0.2486, 0.3539], ["Ge", 0.2563, 0.0026, 0.3527], ["Ge", 0.9979, 0.746, 0.3551], ["Ge", 0.2432, 0.4934, 0.3569], ["Ge", 0.4975, 0.2537, 0.3524], ["Ge", 0.7462, 0.9924, 0.3548], ["Ge", 0.493, 0.7507, 0.3583], ["Ge", 0.7483, 0.4988, 0.3518], ["Ge", 0.125, 0.125, 0.3099], ["Ge", 0.375, 0.375, 0.3099], ["Ge", 0.125, 0.625, 0.3099], ["Ge", 0.375, 0.875, 0.3099], ["Ge", 0.625, 0.125, 0.3099], ["Ge", 0.875, 0.375, 0.3099], ["Ge", 0.625, 0.625, 0.3099], ["Ge", 0.875, 0.875, 0.3099], ["Ge", 0.0, 0.0, 0.2656], ["Ge", 0.25, 0.25, 0.2656], ["Ge", 0.0, 0.5, 0.2656], ["Ge", 0.25, 0.75, 0.2656], ["Ge", 0.5, 0.0, 0.2656], ["Ge", 0.75, 0.25, 0.2656], ["Ge", 0.5, 0.5, 0.2656], ["Ge", 0.75, 0.75, 0.2656], ["Ge", 0.125, 0.375, 0.2213], ["Ge", 0.375, 0.125, 0.2213], ["Ge", 0.125, 0.875, 0.2213], ["Ge", 0.375, 0.625, 0.2213], ["Ge", 0.625, 0.375, 0.2213], ["Ge", 0.875, 0.125, 0.2213], ["Ge", 0.625, 0.875, 0.2213], ["Ge", 0.875, 0.625, 0.2213], ["Ge", 0.0, 0.25, 0.1771], ["Ge", 0.25, 0.0, 0.1771], ["Ge", 0.0, 0.75, 0.1771], ["Ge", 0.25, 0.5, 0.1771], ["Ge", 0.5, 0.25, 0.1771], ["Ge", 0.75, 0.0, 0.1771], ["Ge", 0.5, 0.75, 0.1771], ["Ge", 0.75, 0.5, 0.1771], ["Ge", 0.125, 0.125, 0.1328], ["Ge", 0.375, 0.375, 0.1328], ["Ge", 0.125, 0.625, 0.1328], ["Ge", 0.375, 0.875, 0.1328], ["Ge", 0.625, 0.125, 0.1328], ["Ge", 0.875, 0.375, 0.1328], ["Ge", 0.625, 0.625, 0.1328], ["Ge", 0.875, 0.875, 0.1328], ["Ge", 0.0062, 0.9954, 0.0844], ["Ge", 0.2514, 0.2474, 0.086], ["Ge", 0.0017, 0.4924, 0.0851], ["Ge", 0.2387, 0.7638, 0.0911], ["Ge", 0.5022, 0.9993, 0.0885], ["Ge", 0.7547, 0.2518, 0.0893], ["Ge", 0.4968, 0.4999, 0.0915], ["Ge", 0.7524, 0.7542, 0.0871], ["Ge", 0.13, 0.3674, 0.0364], ["Ge", 0.3792, 0.119, 0.0423], ["Ge", 0.1146, 0.8539, 0.0359], ["Ge", 0.3657, 0.6318, 0.0544], ["Ge", 0.6254, 0.3805, 0.0494], ["Ge", 0.8755, 0.1284, 0.043], ["Ge", 0.6322, 0.8838, 0.0418], ["Ge", 0.8692, 0.6218, 0.0418], ["Ge", 0.9901, 0.245, 0.9914], ["Ge", 0.2879, 0.9641, 0.997], ["Ge", 0.9827, 0.6955, 0.983], ["Ge", 0.243, 0.5338, 0.0023], ["Ge", 0.5216, 0.2465, 0.0062], ["Ge", 0.7272, 0.0391, 0.9972], ["Ge", 0.4872, 0.7521, 0.0117], ["Ge", 0.6953, 0.5351, 0.0014], ["Hf", 0.6251, 0.8696, 0.5811], ["O", 0.1294, 0.1098, 0.4653], ["O", 0.2308, 0.656, 0.8758], ["O", 0.105, 0.7157, 0.4768], ["O", 0.7826, 0.1866, 0.8052], ["O", 0.9792, 0.8479, 0.9715], ["O", 0.7548, 0.9468, 0.7228], ["O", 0.6314, 0.1564, 0.9821], ["Hf", 0.7444, 0.555, 0.8075], ["O", 0.3294, 0.2052, 0.6604], ["Hf", 0.175, 0.5084, 0.9132], ["O", 0.1288, 0.0038, 0.8896], ["O", 0.0616, 0.797, 0.8977], ["O", 0.8414, 0.841, 0.8933], ["O", 0.6098, 0.4024, 0.7222], ["Hf", 0.971, 0.9524, 0.9217], ["O", 0.2818, 0.7191, 0.6509], ["O", 0.1007, 0.844, 0.6259], ["O", 0.0842, 0.2793, 0.6444], ["O", 0.1531, 0.3515, 0.7834], ["O", 0.7534, 0.9623, 0.8053], ["O", 0.7907, 0.5751, 0.8672], ["O", 0.8184, 0.2049, 0.635], ["Hf", 0.9195, 0.8001, 0.6096], ["O", 0.0402, 0.1308, 0.9543], ["Hf", 0.2738, 0.8743, 0.6057], ["O", 0.4463, 0.0449, 0.4905], ["O", 0.0915, 0.0945, 0.706], ["O", 0.1778, 0.5937, 0.7973], ["O", 0.7546, 0.7592, 0.5957], ["Hf", 0.2123, 0.8465, 0.8708], ["O", 0.9937, 0.4122, 0.5912], ["Hf", 0.1337, 0.0154, 0.7574], ["O", 0.6907, 0.4789, 0.948], ["O", 0.1298, 0.8559, 0.7281], ["O", 0.6035, 0.8302, 0.8674], ["O", 0.3362, 0.8117, 0.4779], ["O", 0.6449, 0.1561, 0.4612], ["O", 0.4214, 0.725, 0.8263], ["O", 0.9616, 0.9029, 0.5585], ["Hf", 0.9037, 0.5521, 0.7131], ["O", 0.5685, 0.9613, 0.9344], ["O", 0.1153, 0.2418, 0.8588], ["O", 0.1648, 0.3433, 0.9339], ["O", 0.1529, 0.6345, 0.7251], ["O", 0.7974, 0.9995, 0.9501], ["O", 0.42, 0.2276, 0.7345], ["O", 0.9729, 0.5056, 0.4976], ["O", 0.5227, 0.3649, 0.885], ["O", 0.9322, 0.7257, 0.7326], ["Hf", 0.4394, 0.032, 0.9028], ["Hf", 0.8156, 0.8331, 0.7646], ["O", 0.9121, 0.3512, 0.9623], ["O", 0.8161, 0.7591, 0.4842], ["O", 0.4463, 0.9006, 0.5881], ["Hf", 0.7005, 0.9607, 0.8945], ["O", 0.012, 0.5196, 0.8907], ["O", 0.9414, 0.7126, 0.8162], ["Hf", 0.5046, 0.4932, 0.935], ["O", 0.8381, 0.3452, 0.4615], ["O", 0.2982, 0.0438, 0.9466], ["Hf", 0.9691, 0.7794, 0.508], ["Hf", 0.0811, 0.7383, 0.7768], ["O", 0.2932, 0.9849, 0.6551], ["O", 0.5726, 0.2001, 0.7923], ["O", 0.5774, 0.8592, 0.5231], ["Hf", 0.0636, 0.5243, 0.5489], ["Hf", 0.3481, 0.3861, 0.5243], ["O", 0.7931, 0.333, 0.8778], ["O", 0.8571, 0.4945, 0.7683], ["O", 0.9975, 0.6346, 0.657], ["O", 0.2337, 0.9589, 0.5508], ["Hf", 0.8979, 0.0637, 0.8197], ["Hf", 0.959, 0.2352, 0.5993], ["O", 0.5227, 0.0192, 0.7508], ["Hf", 0.7009, 0.3297, 0.6766], ["O", 0.1804, 0.5473, 0.606], ["O", 0.0399, 0.4447, 0.7107], ["Hf", 0.4226, 0.0727, 0.6953], ["O", 0.4729, 0.349, 0.969], ["O", 0.3828, 0.8462, 0.895], ["Hf", 0.2061, 0.4731, 0.7433], ["Hf", 0.9245, 0.6928, 0.8785], ["O", 0.253, 0.4367, 0.68], ["Hf", 0.3958, 0.3649, 0.6375], ["O", 0.996, 0.9481, 0.4856], ["O", 0.409, 0.5374, 0.6192], ["O", 0.6246, 0.4236, 0.8108], ["O", 0.1788, 0.8519, 0.8112], ["O", 0.3283, 0.5295, 0.9543], ["O", 0.4765, 0.4536, 0.4912], ["Hf", 0.326, 0.5818, 0.8286], ["Si", 0.1296, 0.2335, 0.809], ["O", 0.0786, 0.091, 0.6021], ["Hf", 0.1745, 0.1774, 0.9132], ["O", 0.3522, 0.2083, 0.897], ["O", 0.9725, 0.9302, 0.782], ["O", 0.5615, 0.6235, 0.9836], ["Hf", 0.0911, 0.4534, 0.6501], ["O", 0.6077, 0.1131, 0.8755], ["O", 0.8915, 0.6337, 0.943], ["O", 0.2169, 0.4916, 0.5235], ["O", 0.6231, 0.6235, 0.4613], ["O", 0.3958, 0.2818, 0.8208], ["O", 0.1226, 0.6043, 0.97], ["Hf", 0.4041, 0.1046, 0.7902], ["Hf", 0.6629, 0.2646, 0.8468], ["Si", 0.4826, 0.759, 0.8714], ["O", 0.5687, 0.0273, 0.6674], ["O", 0.8126, 0.463, 0.6725], ["O", 0.3093, 0.0143, 0.7417], ["O", 0.9699, 0.1799, 0.5413], ["O", 0.8762, 0.0563, 0.8791], ["O", 0.3062, 0.7194, 0.5734], ["Hf", 0.4083, 0.9042, 0.5219], ["O", 0.0216, 0.1562, 0.7887], ["Hf", 0.8527, 0.4514, 0.9164], ["O", 0.3964, 0.0168, 0.8432], ["Si", 0.3935, 0.3197, 0.8687], ["O", 0.2264, 0.1322, 0.7979], ["Hf", 0.0658, 0.0362, 0.5393], ["Si", 0.3026, 0.6254, 0.6112], ["Hf", 0.7458, 0.0406, 0.6581], ["O", 0.3824, 0.8402, 0.9844], ["O", 0.7074, 0.7012, 0.7786], ["O", 0.8741, 0.9201, 0.6498], ["Hf", 0.5014, 0.3573, 0.7659], ["Hf", 0.6818, 0.0821, 0.7596], ["O", 0.9927, 0.6806, 0.5605], ["O", 0.3544, 0.3216, 0.5811], ["O", 0.3105, 0.4393, 0.8715], ["O", 0.7022, 0.01, 0.5981], ["Hf", 0.1234, 0.7517, 0.6791], ["O", 0.4911, 0.6283, 0.8932], ["O", 0.7242, 0.1762, 0.7084], ["O", 0.2876, 0.2621, 0.49], ["O", 0.3718, 0.4855, 0.7721], ["Hf", 0.1724, 0.1239, 0.6547], ["O", 0.562, 0.3269, 0.6412]]}, "definitions": "The barrier for holes is the channel's valence edge less the insulator's, and that for electrons is the insulator's conduction edge less the channel's. By our own rule, the glass's valence edge passes over one filled level for every 20 anions, which in oxides usually puts it 0.2 to 0.7 eV under the highest, and with nitrogen can put it further. Its conduction edge passes over up to as many empty levels that are spread over fewer than ten atoms.", "run_times": ["r²SCAN and HSE06 on the channel's crystal in our DFT code (8 atoms): 44 s on 16 vCPUs (Intel Xeon).", "melt, quench and vibrations of the glass with PET-MAD, 6 runs (99 atoms): 1,576 to 2,757 s each on 4 vCPUs (AMD EPYC).", "r²SCAN relaxation of the glass in our DFT code, 6 runs (99 atoms): 158 to 299 s each on 16 vCPUs (AMD EPYC, Intel Xeon).", "levels of the glass in our DFT code, once with HSE06 and twice with dielectric-dependent PBE0, 6 runs (99 atoms): 419 to 753 s each on 16 vCPUs (AMD EPYC, Intel Xeon).", "melt and quench of the insulator on the channel with PET-MAD, 10 runs (227 atoms): 468 to 1,348 s each on 16 vCPUs (AMD EPYC, Intel Xeon).", "r²SCAN relaxation of the stack in our DFT code, 10 runs (227 atoms): 313 to 645 s each on 16 vCPUs (AMD EPYC, Intel Xeon)."]}